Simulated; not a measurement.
{"formula": "Zr3O2", "space_group": "R-3c", "property": "relaxed structure and formation energy", "method": {"name": "r²SCAN", "program": "dft", "known_error": "On oxides and halides in our tests, it missed measured formation enthalpies by 0.07 eV per atom and volumes by 1% on average. Its competing phases and elements may have used any of our builds. Put on one zero, their energies agreed within 0.13 meV per atom in nine of ten, but about one magnetic run in fifty ended in another state."}, "notes": ["A learned potential took the relaxation's first steps, and DFT finished it. No distortion of lower symmetry was looked for, except any that an order of spins or orbitals brings, so the crystal may be unstable against one.", "The hull is built from a list of measured and predicted phases of these elements, in the same method. Most of those were relaxed by a learned potential and then loosely by DFT, which in a few left the potential's cell as it was.", "In our tests the cohesive energies of 22 transition metals missed by 0.4 eV per atom on average, and a compound carries its elements' errors in proportion.", "The states at the Fermi level are averaged over about 0.1 eV.", "The formation energy is relative to ω-Zr (lower in r²SCAN than its usual form) and O₂ molecules.", "Our list of phases has no other structure of this formula, so none was compared."], "values": {"formation_energy_eV_per_atom": -2.289, "energy_above_hull_meV_per_atom": 64, "cohesive_energy_eV_per_atom": 6.84, "band_gap_eV": 0.0, "states_at_fermi_level_per_eV_per_atom": 0.16, "unenhanced_sommerfeld_coefficient_mJ_per_K2_per_mol_of_atoms": 0.38, "density_g_per_cm3": 7.06, "volume_Å3_per_atom": 14.38, "magnetic_order": "none", "dimensions_of_bonding": 3, "is_polar": false, "nearest_neighbours_Å": {"Zr–O": 2.26}, "neighbours": {"Zr": "4 O (2 at 2.26 and 2 at 2.32 Å) and 12 Zr at 3.21 to 3.25 Å", "O": "6 Zr (3 at 2.26 and 3 at 2.32 Å)"}, "lowest_mixture_of_other_formulas": [{"formula": "Zr2O", "space_group": "P-31m", "share_of_atoms": 0.6, "formation_energy_eV_per_atom": -1.985, "structure_is_from": "OQMD"}, {"formula": "ZrO", "space_group": "P-62m", "share_of_atoms": 0.4, "formation_energy_eV_per_atom": -2.905, "structure_is_by_analogy": true}], "energy_above_that_mixture_meV_per_atom": 64}, "structure": {"cell": {"a": 5.603, "c": 15.866}, "sites": [["Zr", "18e", 0.3312, 0, 0.25], ["O", "12c", 0, 0, 0.1627]], "relaxed_in": "r²SCAN", "before_relaxation": {"source": "a calculated one from the Alexandria database", "space_group": "R-3c", "cell": {"a": 5.626, "c": 16.078}, "sites": [["Zr", "18e", 0.3311, 0, 0.25], ["O", "12c", 0, 0, 0.1628]]}}, "notes_on_the_results": {"notes": ["Through its 4 O, Zr shares edges with 4 Zr, and corners with 12 Zr (Zr–O–Zr 90 to 177°).", "No lower state came from starting with parallel spins.", "It has no gap, as the valence and conduction bands overlap, by at least 0.60 eV."]}, "run_times": {"relaxation_and_ground_state": ["The learned potential PET-MAD, first guess at the structure, which DFT may not use (10 atoms): 12 s on 4 vCPUs (AMD EPYC).", "r²SCAN single point, 5 runs (10 atoms): from 4 s (245 k-points, light settings) to 8 s (245 k-points, spin-polarised, light settings) on 4 vCPUs (AMD EPYC), summing to 33 s.", "r²SCAN relaxation (10 atoms, 320 k-points, 5 steps): 6 s on 16 vCPUs (AMD EPYC).", "r²SCAN single point with band energies, 2 runs (10 atoms, 7×7×7 k-mesh): 8 s (bands at 189 k-points) and 12 s (bands at 580 k-points) on 16 vCPUs (AMD EPYC).", "r²SCAN single point with band energies (10 atoms, 7×7×7 k-mesh, bands at 8 k-points): 5 s on 4 vCPUs (AMD EPYC).", "Together these used 10 vCPU-minutes."]}}